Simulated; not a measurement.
{"material": "amorphous Si₅₉Al₄₁ oxynitride with 47% N", "nominal_atomic_percent": {"Al": 16.71, "N": 27.84, "O": 31.4, "Si": 24.05}, "how_its_cells_were_made": "The learned potential PET-MAD-S 1.6 cooled 6 melts of about 101 atoms (starting temperature 3800 to 4300 K) at 85 to 94 K/ps, with its pressure corrected to DFT's, to 45% of their starting temperature, and then to 300 K in a few ps. VASP, in r²SCAN+rVV10 without spin, then relaxed each glass's atoms and volume at 0 K. Springs kept the hot anions from pairing. So fast a quench leaves more disorder than a real glass has, and the composition may really crystallise or unmix.", "cell": "Number 6 of 6. One cell's values scatter about the glass's.", "atoms_in_the_cell": {"Al": 17, "N": 29, "O": 32, "Si": 25}, "structure": {"method": "A learned potential's quench, last relaxed in r²SCAN+rVV10 by our DFT code.", "cubic_cell_side_angstrom": 10.371, "positions_angstrom": {"Al": [[6.48, 9.26, 4.44], [9.0, 6.08, 8.52], [4.07, 5.04, 8.98], [6.23, 1.11, 9.88], [3.59, 1.8, 2.77], [5.69, 2.89, 4.32], [1.42, 4.28, 8.2], [0.66, 1.57, 3.29], [2.45, 9.2, 3.26], [1.34, 6.7, 0.96], [2.13, 10.22, 8.14], [9.17, 2.95, 8.19], [1.14, 8.42, 5.71], [4.21, 0.64, 5.57], [7.56, 4.76, 6.12], [3.75, 0.35, 0.6], [3.85, 8.3, 5.59]], "N": [[5.04, 6.88, 5.96], [8.09, 5.28, 9.91], [9.39, 4.28, 1.93], [6.35, 3.08, 10.26], [0.95, 4.66, 4.24], [3.33, 4.92, 4.69], [0.34, 9.93, 8.16], [4.79, 2.53, 6.34], [9.36, 1.77, 3.91], [8.82, 4.09, 5.04], [3.88, 4.74, 0.38], [3.4, 3.25, 8.77], [2.27, 7.56, 4.48], [6.28, 0.88, 7.99], [4.96, 6.08, 3.0], [1.2, 3.95, 10.12], [5.7, 5.47, 8.42], [1.34, 7.59, 9.6], [1.95, 3.3, 6.62], [10.13, 9.71, 0.36], [6.26, 8.3, 8.32], [7.77, 6.45, 6.94], [2.35, 5.76, 2.2], [9.43, 2.25, 9.88], [9.44, 1.75, 6.79], [4.64, 3.47, 2.6], [7.37, 3.55, 7.7], [7.6, 6.61, 2.15], [8.3, 9.45, 6.82]], "O": [[2.58, 5.75, 8.07], [10.15, 7.43, 6.2], [5.82, 8.51, 3.04], [5.56, 7.4, 0.64], [7.81, 10.34, 9.59], [2.69, 10.31, 9.7], [9.3, 8.74, 2.77], [6.94, 2.6, 2.82], [1.5, 8.25, 1.9], [5.42, 1.25, 1.17], [2.2, 2.29, 3.99], [9.62, 6.32, 3.76], [5.15, 9.84, 10.12], [3.38, 10.36, 2.28], [3.08, 0.87, 7.08], [7.84, 7.95, 4.71], [0.33, 9.96, 5.55], [0.93, 10.24, 3.0], [0.58, 2.14, 1.69], [2.5, 8.41, 7.16], [3.02, 9.8, 4.9], [8.32, 0.87, 1.49], [3.95, 7.52, 9.14], [7.11, 2.18, 5.51], [4.75, 1.39, 4.07], [9.2, 7.76, 8.85], [10.01, 4.63, 7.98], [5.29, 9.55, 5.72], [3.07, 2.09, 0.97], [9.97, 6.65, 0.93], [6.09, 4.6, 5.02], [7.3, 0.21, 3.84]], "Si": [[8.02, 1.31, 2.99], [5.27, 8.29, 9.7], [3.91, 5.04, 2.04], [6.08, 6.8, 7.4], [3.34, 2.54, 7.26], [2.5, 7.34, 8.49], [2.11, 5.92, 3.87], [5.84, 2.82, 1.51], [2.82, 3.4, 0.02], [6.82, 4.36, 9.22], [8.82, 2.42, 5.35], [2.12, 3.71, 5.0], [8.6, 7.83, 6.25], [10.3, 3.23, 0.72], [9.8, 0.07, 6.81], [8.58, 7.41, 3.26], [7.15, 9.78, 8.04], [6.34, 2.24, 7.02], [8.69, 5.67, 1.1], [9.72, 4.67, 3.68], [5.97, 7.17, 2.19], [4.86, 5.68, 4.72], [0.19, 9.24, 1.91], [0.05, 8.7, 9.35], [9.09, 0.68, 0.08]]}}, "density": {"method": "The volume that VASP's r²SCAN+rVV10 gave after the learned potential's quench.", "known_error": "It was 4% from the measured density (root mean square) in 45 oxide glasses and dense films.", "g_per_cm3": 3.09}, "thermal_conductivity": {"method": "Calculated by the harmonic theory of Allen and Feldman, in r²SCAN+rVV10 without spin, by our plane-wave PAW DFT code. That relaxed the cell's atoms again at its volume, to 0.003 eV/Å, and found its force constants by perturbation theory, at 500 eV and Γ. They were interpolated to 4×4×4 wavevectors, with the long-ranged forces of the Born charges. A mode's diffusivity sums its couplings to the others by the heat flux, and we gave that sum's delta function a Gaussian's standard deviation of 1.6 meV, which is four spacings of the lower half of the modes. The modes have Bose–Einstein statistics, and the structure is frozen at every temperature. Anharmonicity, the long free paths of sound waves, any electrons' heat and a film's interfaces are left out.", "known_error": "It usually reads low, and it failed its check on films. For about 55 bulk oxide glasses at room temperature, it gave a median 0.8 of the measured value, and 0.65 to 1.1 for eight in ten. About a quarter of those were measured as diffusivities, which we multiplied by our own heat capacities. For 19 oxide and nitride films the median was 0.8 too, but that range was 0.5 to 1.6, and it predicted the changes between one laboratory's films no better than assuming none. In–Zn and In–Ga–Zn oxides read 0.45 to 0.75, and no oxide of Hf or Zr could be checked. Other temperatures are nearly unchecked, and the cold values can be much lower still, as Si₃N₄'s was at 100 K.", "cautions": ["Some of these results are doubtful; see the notes after them."], "at_300_k_w_per_m_k": 1.47, "along_x_y_and_z_at_300_k_w_per_m_k": [1.42, 1.43, 1.57], "by_temperature_w_per_m_k": {"100 K": 0.544, "150 K": 0.882, "200 K": 1.14, "250 K": 1.33, "300 K": 1.47, "400 K": 1.66, "500 K": 1.77, "600 K": 1.84}, "notes_on_the_results": {"cautions": ["In this cell, halving or doubling the Gaussian changes the value at 100 K by 13%."]}}, "dielectric_response": {"method": "Perturbation theory in r²SCAN+rVV10 by our DFT code, on a shifted 2×2×2 mesh, with the ions' part from the harmonic modes at Γ. One soft mode can dominate that part in a cell.", "known_error": "These weren't themselves checked against measurements. In 356 oxide cells both constants were a median 2% above those of a method in VASP, whose static constant erred by about 25% against measured oxides. That one was 1.6 to 1.8 times too high for five of nine films with much La or Zr, and only 0.4 to 0.6 of the four highest measured constants, those of Nb₂O₅, SrTa₂O₆, LaLuO₃ and a bismuth borate.", "electronic_dielectric_constant": 3.44, "static_dielectric_constant": 8.66, "mean_born_charges_e": {"Al": 2.89, "N": -2.33, "O": -1.97, "Si": 3.26}}, "run_times": ["r²SCAN+rVV10 relaxation, perturbation theory with a field and Allen–Feldman sums in our DFT code (103 atoms): 353 s on 16 vCPUs (AMD EPYC)."]}